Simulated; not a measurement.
{"fragment": "RhCp(CO)2", "formula": "RhC7H5O2", "covered_by": "(Cp)*, 3 in the cell, or 1.9 a nm²", "abbreviations": {"Cp": "cyclopentadienyl, C5H5"}, "face": "Rh(111)", "about": "Part of a network of reactions for the thermal atomic layer deposition of Rh on itself. The slab was cut from the crystal at rev-vdW-DF2's lattice (a = 3.811 Å), and is 6.6 Å thick, with its lowest 50% of atoms held. In rev-vdW-DF2's tests of this slab with Cl, CO and an adatom, a finer k-mesh than the energies' moved an energy of adsorption by up to 0.01 eV (0.6%), a wider cell (where the site was the same) by 0.04 eV (2.1%), and more held layers by 0.06 eV (3.0%), where the percentages are of those energies' mean size. The clean slab has no moment in rev-vdW-DF2, but r²SCAN+rVV10 has a magnetic state that is 3 meV an atom lower, which isn't used.", "method": "Plane-wave PAW DFT in our DFT code. rev-vdW-DF2 made the structures and vibrations, from starts that learned potentials proposed, and r²SCAN+rVV10, optB88-vdW and RPBE are single points on those structures. optB88-vdW is close kin to rev-vdW-DF2, so their agreement shows little. RPBE has no dispersion, so it binds large fragments too weakly, to the slab and to each other. A star marks what is adsorbed. Energies are electronic, with no zero-point energy unless they say so. PET-MAD ran with D3 dispersion. The slab is Rh100, with its lowest 50 atoms held, in a cell of 1.57 nm² by 25 Å, with a dipole correction. Its k-mesh is 2×2 shifted for structures and 3×3 for energies, which are extrapolated from a Gaussian smearing of 0.2 eV. Each energy had a search for lower electronic states. rev-vdW-DF2's also tested for a magnet, and the other methods have spin only where it found one. In a bond or a structure the slab's atoms are marked (s) and the layer's (l), and z is from the slab's highest atom under the layer alone. Atoms count as bonded within 1.22 times the sum of their covalent radii plus 0.1 Å, and hollows of different stacking aren't told apart. Wavenumbers are with the slab held still, so by the reduced mass the stretch of a bond to one of its atoms is too low, by up to about half where that atom is much the lighter. The layer is held still too, so the stretch of a heavy atom's bond to one of its light atoms can be several times too low. The layer's copies are spectators, and whatever the equation names is added to them. Every structure has that same count, which stay whole on the slab but are arranged anew, and its energy is taken against the layer alone, as its own search arranged it, which needn't be the lowest way. What is added can squeeze the spectators into the rest of a small cell, which can cost more than on a wide face at this coverage. Only a metal atom that is added, bare or in a complex, may bond to spectators, and not if one of its ligands is their like. Any other bond to one counts as another species, and so as another step. Whether such a layer would form, or last at a process's temperature, isn't tested here.", "the_layer_alone_in_rev-vdW-DF2": {"copies_by_their_bonds": {"C to 1 Rh (×5)": 3}}, "known_errors": ["Against 9 binding energies of H, O and small molecules on Ru, Rh and Ir, derived from measurements, the mean absolute error was 0.33 eV (29% of the mean size) in rev-vdW-DF2, 0.49 (43%) in r²SCAN+rVV10, 0.33 (29%) in optB88-vdW and 0.29 (25%) in RPBE. In rev-vdW-DF2, all of them were too strong. RPBE's error is mostly that of NH₃ and two alkanes, which it binds too weakly or not at all. In rev-vdW-DF2, 7 differences between them of over 0.2 eV (0.61 on average) were 25% off, and 100% had the right sign. So rev-vdW-DF2 missed our pass mark (0.2 eV and 25%, with differences under 50% off and 85% right in sign). Trends between faces are barely tested. No measured case had a halogen, a precursor or a large ligand, or was on Mo or a compound.", "In all 26 whole reactions that were checked against tabulated enthalpies (of metal halides, carbonyls and RuO₄), all four methods put the way from the gaseous precursor to the film too far uphill, by a mean 1.6 to 1.9 eV a molecule (47% to 57% of the mean size). Their spread doesn't show this error, and how it's shared among the steps is unknown.", "That check is of clean faces. Among spectators only two values were checked, water's binding among O on Ru and CO's barrier to burning among O on Rh (with 0.44 of a layer, against the measured 0.5), and the mean absolute error was 0.18 eV (20% of the mean size) in rev-vdW-DF2, 0.33 (37%) in r²SCAN+rVV10, 0.18 (21%) in optB88-vdW and 0.27 (30%) in RPBE. These are too few for a pass.", "A lower arrangement may exist. A fragment that is no step's reactant has seldom had such a start.", "Of 161 random states and tops on covered faces, a search twice as long from another seed found one lower by over 0.1 eV for 29 (18%), by 1.12 eV at most, and only a higher one for 25. It found one for 1 of the 2 that had none.", "In 14 random cases with no spin in the narrower cells, VASP's r²SCAN+rVV10 gave the saddles' heights over their two ends within 0.008 eV of this program's on average (1.0% of their mean size), and 0.04 eV at worst."], "search": "The learned potential PET-MAD relaxed 56 starts, and then 32 changes to the lowest. The starts brought the free molecule down onto the layer or into a hole in it, or took its poses from the clean face, so a lower form may lie behind a barrier. Some were set aside, as it broke up (3 starts). Another learned potential relaxed the lowest again. DFT relaxed 3 of the proposed structures.", "reaction": "RhCp(CO)2(g) → RhCp(CO)2*", "its_energy_eV": {"covered": {"rev-vdW-DF2": -3.16, "r²SCAN+rVV10": -3.66, "optB88-vdW": -3.23, "RPBE": -0.94, "range": "2.72 eV, 99% of their mean size (0.50 eV without RPBE)", "signs": "agree"}, "clean": {"rev-vdW-DF2": -3.17, "r²SCAN+rVV10": -3.64, "optB88-vdW": -3.18, "RPBE": -1.42}}, "rise_from_the_clean_face_eV": {"rev-vdW-DF2": 0.01, "r²SCAN+rVV10": -0.02, "optB88-vdW": -0.05, "RPBE": 0.48, "range": "0.53 eV, 379% of their mean size (0.06 eV without RPBE)", "signs": "differ, but only by RPBE's"}, "entrance": "PET-MAD pressed the molecule through the layer onto the slab and lifted it off in several ways, and DFT relaxed only the highest point of the lowest one or two, with the height of its centre held and springs that keep its bonds from stretching far, which can raise it. A point whose layer then moved by over 0.8 Å is passed over, so the easiest way in may be lower. It lay 3.6 Å from the slab, and at -0.29 eV against the free molecule in rev-vdW-DF2. So no clear barrier over the gas was seen, but the potential may hide one further in.", "in_rev-vdW-DF2": {"bonded": "Rh to 3 Rh; C to 1 Rh (×2)", "bonded_on_the_clean_face": "Rh to 3 Rh; C to 1 Rh (×2)", "bonds_to_the_slab_Å": {"Rh1–Rh(s)": [2.68, 2.71, 2.76], "C12–Rh(s)": [1.92], "C14–Rh(s)": [1.93]}, "own_bonds_Å": {"Rh1–C2": 2.27, "Rh1–C4": 2.35, "C2–C4": 1.43, "Rh1–C6": 2.33, "C4–C6": 1.42, "Rh1–C8": 2.28, "C6–C8": 1.44, "Rh1–C10": 2.26, "C2–C10": 1.44, "C8–C10": 1.42, "Rh1–C12": 2.07, "C12–O13": 1.19, "Rh1–C14": 2.05, "C14–O15": 1.19}, "bader_charge_e": -0.35, "bader_charges_e": {"Rh1": 0.42, "C2": -0.09, "C4": -0.09, "C6": -0.09, "C8": -0.08, "C10": -0.08, "C12": 0.8, "O13": -1.13, "C14": 0.79, "O15": -1.13}, "work_function_eV": {"the_layer_alone": 4.02, "with_it": 4.05}, "wavenumbers_cm-1": "49 57 63 74 82 97 116 132 225 231 247 259 295 350 385 408 455 476 527 549 569 735 781 792 804 808 858 885 987 1001 1036 1042 1105 1245 1317 1330 1398 1414 1726 1744 3114 3132 3137 3146 3159", "to_the_nearest_spectators_Å": ["H7–H(l) 2.23", "O15–H(l) 2.58", "H7–H(l) 2.83"], "structure_Å": "Rh1 0.00 0.00 2.14; C2 -0.50 1.53 3.74; H3 0.03 2.48 3.79; C4 -1.73 1.29 3.05; H5 -2.31 2.01 2.47; C6 -2.07 -0.08 3.22; H7 -2.93 -0.59 2.79; C8 -1.05 -0.68 4.04; H9 -1.01 -1.73 4.34; C10 -0.10 0.31 4.38; H11 0.80 0.17 4.98; C12 1.93 0.73 1.94; O13 2.73 1.00 2.77; C14 0.70 -1.91 1.88; O15 1.11 -2.70 2.67; Rh(s) -1.12 0.73 -0.18; Rh(s) 0.25 -1.66 0.02; Rh(s) 1.61 0.75 0.04; H(l) -4.84 -1.71 2.53; H(l) 2.06 -5.08 2.36; H(l) -2.57 -3.37 2.44"}, "doubts": ["Some of these results are doubtful; see the notes after them."], "notes_on_the_results": {"doubts": ["On PET-MAD 7 of 64 starts of RhCp(CO)2* on the clean face broke up, so it may split as it lands. Its state is only the lowest that stayed whole."]}, "run_times": ["a search for a fragment's layers with the learned potential PET-MAD (160 atoms): 1,438 s on 16 vCPUs (AMD EPYC).", "anneals by molecular dynamics, and relaxations with a learned potential, and not DFT (130 atoms): 100 s on one shared H100.", "relaxations with a learned potential, and not DFT, 2 runs (130 to 145 atoms): 1 to 2 s each on one shared H100.", "rev-vdW-DF2 relaxation of a slab in our DFT code, 7 runs (130 to 145 atoms): 118 to 1,732 s each on 16 vCPUs (AMD EPYC, Intel Xeon).", "rev-vdW-DF2 single point on a slab in our DFT code, with a search for lower electronic states, 4 runs (130 to 145 atoms): 111 to 1,291 s each on 16 vCPUs (AMD EPYC, Intel Xeon).", "a search for a fragment's poses with the learned potential PET-MAD (115 atoms): 945 s on 16 vCPUs (AMD EPYC).", "a search for a fragment's poses among spectators with the learned potential PET-MAD (145 atoms): 1,419 s on 16 vCPUs (AMD EPYC).", "r²SCAN+rVV10 single point on a slab in our DFT code, with a search for lower electronic states, 4 runs (130 to 145 atoms): 287 to 1,314 s each on 16 vCPUs (AMD EPYC, Intel Xeon).", "optB88-vdW single point on a slab in our DFT code, with a search for lower electronic states, 4 runs (130 to 145 atoms): 89 to 391 s each on 16 vCPUs (AMD EPYC, Intel Xeon).", "RPBE single point on a slab in our DFT code, with a search for lower electronic states, 4 runs (130 to 145 atoms): 79 to 300 s each on 16 vCPUs (AMD EPYC, Intel Xeon).", "rev-vdW-DF2 force constants of an adsorbate by finite differences in our DFT code, 3 runs (145 atoms): 1,281 to 3,626 s each on 16 vCPUs (AMD EPYC, Intel Xeon).", "rev-vdW-DF2 relaxation with a molecule's height held in our DFT code, with the learned potential PET-MAD choosing the steps, 2 runs (145 atoms): 751 to 2,057 s each on 16 vCPUs (Intel Xeon).", "a run of our DFT code that needed more memory, 2 runs (130 to 145 atoms): 393 to 401 s each on 16 vCPUs (AMD EPYC).", "rev-vdW-DF2 single point on a slab in our DFT code, with a search for lower electronic states, 2 runs (130 to 145 atoms): 608 to 956 s each on 32 vCPUs (AMD EPYC, Intel Xeon)."]}